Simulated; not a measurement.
{"formula": "CrP2O7", "space_group": "C2", "property": "electric field gradients and quadrupole couplings", "method": {"name": "r²SCAN+U (U = 1 eV on Cr)", "program": "dft", "known_error": "In our tests on 74 crystals, none a known magnet or with a U, 83 quadrupole couplings lay typically 10% from the measured ones, but small ones can be far off, and in four salts with nearly degenerate d orbitals Fe's Mössbauer splittings were mostly 1.6 to 3 times too large."}, "notes": ["The gradients are for atoms at rest. Vzz is the tensor's principal value of largest size. A coupling is the size of eQVzz/h, for the isotope's tabulated quadrupole moment Q (Stone, IAEA, INDC(NDS)-0833, 2021). A site's number counts its element's sites in the structure's order.", "The gradients are those of the magnetic state, whose order, uneven filling of the orbitals or slight distortion can give a site a gradient or an asymmetry that the structure's symmetry forbids. Where it makes a site's atoms differ, the largest is given. An NQR line leaves out the hyperfine field of that order, which would split it.", "The remaining notes are on the crystal's structure and ground state.", "r²SCAN+U can choose the wrong magnetic order, or give one to a crystal that really has none."], "caution": "Some of these results are doubtful; see the notes after them.", "structure": {"cell": {"a": 6.456, "b": 7.736, "c": 4.452, "beta": 102.37}, "sites": [["Cr", "2a", 0, 0, 0], ["P", "4c", 0.2031, 0.349, 0.413], ["O", "2b", 0, 0.4364, 0.5], ["O", "4c", 0.1326, 0.8274, 0.2895], ["O", "4c", 0.1394, 0.1743, 0.2707], ["O", "4c", 0.2363, 0.9752, 0.8182]], "relaxed_in": "r²SCAN+U (U = 1 eV on Cr)", "starting_structure": "a calculated one from the Alexandria database"}, "values": {"sites": {"Cr": {"Vzz_1e21_V_per_m2": -7.29, "asymmetry": 0.16, "isotope": "53Cr", "quadrupole_coupling_size_MHz": 26.5, "highest_NQR_line_MHz": 13.3}, "P": {"Vzz_1e21_V_per_m2": 4.53, "asymmetry": 0.41}, "O1": {"Vzz_1e21_V_per_m2": 13.6, "asymmetry": 0.46, "Vzz_axis": "at 25° to its shortest bond (to P)", "isotope": "17O", "quadrupole_coupling_size_MHz": 8.4, "highest_NQR_line_MHz": 2.43}, "O2": {"Vzz_1e21_V_per_m2": 10.3, "asymmetry": 0.4, "Vzz_axis": "at 17° to its shortest bond (to P)", "isotope": "17O", "quadrupole_coupling_size_MHz": 6.36, "highest_NQR_line_MHz": 1.85}, "O3": {"Vzz_1e21_V_per_m2": 11.2, "asymmetry": 0.25, "Vzz_axis": "towards a neighbouring P", "isotope": "17O", "quadrupole_coupling_size_MHz": 6.91, "highest_NQR_line_MHz": 2.05}, "O4": {"Vzz_1e21_V_per_m2": 9.83, "asymmetry": 0.61, "Vzz_axis": "at 15° to its shortest bond (to P)", "isotope": "17O", "quadrupole_coupling_size_MHz": 6.09, "highest_NQR_line_MHz": 1.72}}}, "ground_state": {"method": "r²SCAN+U", "program": "dft", "energy_above_hull_meV_per_atom": 49, "magnetic_order": "ferromagnetic", "kind_of_order_is_decided_in_this_method": false}, "notes_on_the_results": {"notes": ["By Löwdin's projections, O1's p orbital along the axis of Vzz holds 1.47 electrons, and the two across it 1.80 each on average; O2's p orbital along the axis of Vzz holds 1.52 electrons, and the two across it 1.75 each on average; O3's p orbital along the axis of Vzz holds 1.53 electrons, and the two across it 1.77 each on average. These counts move charge from anions to cations, so they compare only between sites with like neighbours, and to about 0.03 electron. In our tests such counts followed large changes of a gradient, but not always those of about 10%.", "At Cr and P, a coarser mesh of k-points may change the gradient by up to a quarter, or by 0.04 × 10²¹ V/m² where it is small.", "The remaining notes are on the crystal's structure and ground state.", "Another structure of this formula, one from the Materials Project in space group P2_1, lies 25 meV per atom below the crystal.", "The magnetic order is undecided, since the lowest states are too close to rank with confidence.", "The gap depends on the order: in r²SCAN+U and on the same k-points, another state, with opposed spins and no net moment, has a gap of 0.56 eV.", "The electrons with a U may settle in several states, and this is the lowest that a search found in this cell.", "The crystal comes out as a metal with its U, which suits insulators: a U favours moments, and an order of charges or orbitals that would open a gap can be missed."]}, "run_times": {"this_property": ["r²SCAN+U single point with electric field gradients, 2 runs (10 atoms, spin-polarised): 99 s (1,800 k-points) and 3.4 min (3,888 k-points) on 16 vCPUs (AMD EPYC).", "r²SCAN+U single point (10 atoms, 1,024 k-points, spin-polarised): 71 s on 16 vCPUs (AMD EPYC).", "Together these used 99 vCPU-minutes."]}}